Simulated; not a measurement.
{"material": "amorphous Sb₁₉As₉Te₆₅Se₇", "nominal_atomic_percent": {"As": 9.0, "Sb": 19.0, "Se": 7.0, "Te": 65.0}, "how_its_cells_were_made": "A learned potential (a NEP) cooled 6 melts of about 100 atoms (starting temperature 1200 K) at 0.7 to 2.1 K/ps, under 0.3 GPa, and another, PET-MAD, annealed them. VASP, in r²SCAN+rVV10 without spin, then relaxed each glass's atoms and volume at 0 K. The melts were cooled under a load, which was chosen to bring six trial glasses near their measured densities. So fast a quench leaves more disorder than a real glass has, and the composition may really crystallise or unmix.", "cell": "Number 5 of 6. One cell's values scatter about the glass's.", "atoms_in_the_cell": {"As": 9, "Sb": 19, "Se": 7, "Te": 65}, "structure": {"method": "A learned potential's quench, last relaxed in r²SCAN+rVV10 by our DFT code.", "cubic_cell_side_angstrom": 15.145, "positions_angstrom": {"As": [[3.94, 2.89, 9.46], [11.87, 12.88, 10.26], [4.04, 5.01, 13.35], [14.81, 11.44, 13.75], [3.12, 11.81, 1.18], [8.39, 12.32, 8.25], [9.97, 11.9, 11.53], [8.33, 13.44, 10.47], [4.68, 6.48, 8.62]], "Sb": [[3.65, 14.33, 10.21], [9.96, 7.93, 6.98], [12.69, 1.25, 10.37], [3.01, 5.04, 6.01], [9.02, 11.53, 4.77], [14.66, 3.03, 5.93], [4.72, 10.86, 7.29], [8.25, 7.61, 10.82], [0.58, 14.41, 7.56], [7.88, 15.02, 1.29], [6.17, 4.15, 1.42], [0.29, 15.06, 3.45], [13.89, 4.74, 2.5], [2.75, 1.13, 13.95], [5.23, 13.45, 13.65], [12.4, 8.48, 11.05], [11.21, 4.84, 9.26], [14.95, 11.49, 5.0], [12.78, 4.67, 13.72]], "Se": [[5.36, 1.14, 10.33], [10.31, 14.77, 4.23], [11.65, 2.25, 13.66], [13.51, 13.63, 4.52], [1.43, 4.03, 4.2], [3.91, 14.04, 1.02], [1.31, 1.02, 5.67]], "Te": [[8.08, 7.87, 2.95], [5.61, 4.81, 10.45], [2.5, 6.7, 10.15], [8.21, 0.41, 13.59], [0.97, 8.23, 2.35], [7.17, 4.12, 5.73], [4.45, 7.94, 0.81], [9.22, 1.49, 7.41], [11.32, 3.66, 6.58], [13.71, 3.85, 10.39], [14.76, 7.06, 12.12], [8.87, 2.6, 1.9], [10.94, 12.9, 7.78], [5.85, 5.82, 3.98], [10.33, 6.14, 12.24], [1.65, 8.06, 13.75], [8.23, 1.15, 4.35], [7.24, 14.46, 7.21], [5.67, 8.82, 9.35], [8.49, 6.75, 0.39], [14.2, 10.24, 2.34], [12.22, 11.32, 14.52], [13.75, 6.57, 5.47], [6.49, 12.85, 3.97], [3.62, 8.78, 11.73], [2.09, 3.49, 12.44], [3.61, 13.85, 7.42], [2.12, 10.96, 8.42], [4.98, 1.83, 2.59], [13.69, 10.96, 10.36], [11.62, 5.56, 1.06], [1.17, 4.62, 8.07], [9.71, 10.23, 2.34], [10.52, 14.02, 1.72], [14.98, 13.61, 12.3], [1.14, 8.39, 8.28], [7.37, 12.11, 15.01], [4.28, 9.14, 5.09], [11.08, 8.78, 13.56], [9.82, 9.56, 9.53], [12.79, 7.1, 8.08], [2.48, 2.26, 1.44], [5.74, 3.04, 13.72], [1.31, 0.87, 9.75], [13.1, 0.74, 7.58], [15.11, 0.55, 14.1], [12.09, 8.35, 3.96], [0.01, 4.03, 0.08], [2.14, 12.83, 4.21], [13.1, 2.19, 3.55], [6.18, 12.06, 11.04], [3.38, 5.28, 0.93], [10.76, 13.56, 13.57], [8.3, 6.02, 8.49], [4.58, 2.7, 6.81], [3.41, 11.31, 13.72], [9.19, 3.03, 13.71], [1.56, 8.24, 5.13], [7.57, 9.31, 5.84], [9.92, 2.04, 10.12], [5.88, 11.04, 1.96], [6.34, 7.78, 14.0], [0.3, 12.53, 0.92], [9.78, 5.42, 4.96], [11.81, 10.36, 6.0]]}}, "density": {"method": "The volume that VASP's r²SCAN+rVV10 gave after the learned potential's quench.", "known_error": "It was about 4% under the measured density in 32 chalcogenide glasses and films.", "g_per_cm3": 5.66}, "thermal_conductivity": {"method": "Calculated by the harmonic theory of Allen and Feldman, in r²SCAN+rVV10 without spin, by our plane-wave PAW DFT code. That relaxed the cell's atoms again at its volume, to 0.003 eV/Å, and found its force constants by perturbation theory, at 300 eV and Γ. They were interpolated to 4×4×4 wavevectors. The long-ranged forces of the Born charges are left out in this cell, and the levels there are smeared by 0.05 eV. A mode's diffusivity sums its couplings to the others by the heat flux, and we gave that sum's delta function a Gaussian's standard deviation of 0.27 meV, which is four spacings of the lower half of the modes. The modes have Bose–Einstein statistics, and the structure is frozen at every temperature. Anharmonicity, the long free paths of sound waves, any electrons' heat and a film's interfaces are left out.", "known_error": "It usually reads low, and it failed its check on changes. For about 35 chalcogenide glasses and films at room temperature, it gave a median of about 0.75 of the measured value, and 0.6 to 1.15 for eight in ten. Most bulk selenides read about 0.7, as did Ge₂Sb₂Te₅, the best-measured film, while one laboratory's films and two Te-rich glasses mostly read high. It followed the changes among bulk Ge–Ga–Se glasses, but among like tellurides it did worse than assuming none. Other temperatures are unchecked, and many such glasses soften or crystallise below 600 K.", "cautions": ["Some of these results are doubtful; see the notes after them."], "at_300_k_w_per_m_k": 0.148, "along_x_y_and_z_at_300_k_w_per_m_k": [0.157, 0.145, 0.142], "by_temperature_w_per_m_k": {"100 K": 0.139, "150 K": 0.144, "200 K": 0.146, "250 K": 0.147, "300 K": 0.148, "400 K": 0.148, "500 K": 0.149, "600 K": 0.149}, "notes_on_the_results": {"cautions": ["In this cell, some interpolated modes away from Γ are imaginary, and are left out.", "Its response to a field was very uneven, or off by over 10% by the program's estimate, so it was run again without the field."]}}, "notes_on_the_results": {"remarks": ["1 of the 6 melts showed Bragg peaks at first, and ended amorphous only when cooled again, faster."]}, "run_times": ["r²SCAN+rVV10 relaxation, perturbation theory with a field and Allen–Feldman sums in our DFT code (100 atoms): 3,444 s on 16 vCPUs (AMD EPYC).", "r²SCAN+rVV10 relaxation, perturbation theory and Allen–Feldman sums in our DFT code (100 atoms): 3,206 s on 16 vCPUs (AMD EPYC)."]}